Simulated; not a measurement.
{"formula": "BiHgN", "space_group": "P-1", "property": "electric field gradients and quadrupole couplings", "method": {"name": "r²SCAN+rVV10", "program": "dft", "known_error": "In our tests on 74 crystals, 83 quadrupole couplings of various elements lay typically 10% from the measured ones, and within 25% four times in five, though small ones can be far off."}, "notes": ["Spin–orbit coupling is left out, which can move the gradients at and beside Bi and Hg. In our tests it moved some heavy elements' by next to nothing, and Bi's in Bi₂Se₃ by over half."], "caution": "Some of these results are doubtful; see the notes after them.", "structure": {"cell": {"a": 3.345, "b": 9.539, "c": 11.54, "alpha": 80.81, "beta": 92.31, "gamma": 84.49}, "sites": [["Bi", "2i", -0.2078, 0.3354, 0.2781], ["Bi", "2i", 0.3312, 0.3454, 0.7722], ["Hg", "2i", 0.1153, 0.3407, 0.5223], ["Hg", "2i", 0.247, 0.3544, 0.035], ["N", "2i", 0.0224, 0.9971, 0.0477], ["N", "2i", 0.4781, 0.0031, 0.4523]], "relaxed_in": "r²SCAN+rVV10", "starting_structure": "a calculated one from the Alexandria database"}, "values": {"sites": null}, "ground_state": {"method": "r²SCAN+rVV10", "program": "dft", "energy_above_hull_meV_per_atom": 128, "magnetic_order": "none"}, "notes_on_the_results": {"notes": ["The gradients are for atoms at rest. Vzz is the tensor's principal value of largest size, in 10²¹ V/m², and η its asymmetry. C_Q is the size of eQVzz/h, for ²⁰⁹Bi, which has spin 9/2 and Q = −422 mb (arXiv:2503.19488). A site's number counts its element's sites in the structure's order. None is given as a value, since a gradient at Bi didn't settle.", "The gradient at Bi1 didn't settle, since its Vzz of about +14.10 changes by 4.05 on a coarser mesh of k-points.", "The gradient at Bi2 didn't settle, since its Vzz of about −7.49 changes by 3.05 on a coarser mesh of k-points.", "Vzz at other sites: Hg1 −38.9, Hg2 +21.3 (with η = 0.95, so of unsure sign), N1 −11.4, N2 −11.4.", "At another element's site that isn't called unsure, a coarser mesh of k-points may change the gradient by up to a quarter, or by 0.04 × 10²¹ V/m² where it is small.", "The remaining notes are on the crystal's structure and ground state.", "The crystal's relaxation moved far from the starting structure.", "Spin–orbit coupling takes the ground state's density of states at the Fermi level from 0.17 to 0.26 per eV per atom."]}, "run_times": {"this_property": ["r²SCAN+rVV10 single point with electric field gradients, 2 runs (12 atoms, 800 eV cutoff): 59 s (288 k-points) and 94 s (576 k-points) on 16 vCPUs (AMD EPYC)."]}}